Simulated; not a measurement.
{"formula": "Ba2BiCoO5", "space_group": "Cmc2_1", "property": "band gap", "method": {"name": "HSE06, without phonons or spin–orbit coupling, but for the values that name the coupling", "program": "dft", "known_error": "In our tests on 44 magnetic insulators of 3d metals, HSE06 missed the measured gap, mostly an edge of absorption, by 0.7 eV on average, and was usually too wide."}, "notes": ["Whether the gap is direct is judged in the zone of the magnetic cell, which is twice as large as the crystal's primitive cell and folds its bands.", "Excitations within a partly filled d shell can absorb light far below this gap.", "That is with the moments along c, and is only an estimate, since a magnet's band edges may be other states in the two methods.", "The remaining notes are on the crystal's structure and ground state.", "r²SCAN+U can choose the wrong magnetic order, or give one to a crystal that really has none."], "values": {"band_gap_eV": 2.61, "gap_type": "direct", "least_direct_gap_eV": 2.61, "band_gap_with_spin_orbit_eV": 2.58, "sizes_of_the_largest_moments_within_atomic_spheres_μB": {"Co": 2.83, "O": 0.26}}, "structure": {"cell": {"a": 3.574, "b": 14.265, "c": 12.275}, "sites": [["Ba", "4a", 0, 0.0817, 0], ["Ba", "4a", 0, 0.1565, 0.3062], ["Bi", "4a", 0, 0.1964, 0.5827], ["Co", "4a", 0, 0.4542, 0.2425], ["O", "4a", 0, 0.0151, 0.6889], ["O", "4a", 0, 0.2625, 0.9626], ["O", "4a", 0, 0.3273, 0.2088], ["O", "4a", 0, 0.334, 0.6371], ["O", "4a", 0, 0.4875, 0.874]], "relaxed_in": "r²SCAN+U (U = 2.3 eV on Co)", "starting_structure": "a calculated one from the Alexandria database"}, "ground_state": {"method": "r²SCAN+U", "program": "dft", "energy_above_hull_meV_per_atom": 76, "band_gap_eV": 1.47, "band_gap_with_spin_orbit_eV": 1.43, "magnetic_order": "antiferromagnetic"}, "notes_on_the_results": {"notes": ["The gap with spin–orbit coupling is HSE06's, less the 0.03 eV that the coupling takes from the gap in r²SCAN+U on this structure."]}, "run_times": {"this_property": ["HSE06 single point with band energies (36 atoms, 12 k-points, bands at 6 k-points, spin-polarised): 65 s on 32 vCPUs (AMD EPYC)."]}}